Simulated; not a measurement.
{"formula": "RuSi", "space_group": "P2_13", "property": "band gap", "method": {"name": "HSE06, without phonons or spin–orbit coupling, but for the values that name the coupling", "program": "dft", "known_error": "In our tests on 13 compounds of Ru, Rh or Os without moments, to which it gave under 2.3 eV, HSE06's gap was always wider than the measured one, by 0.35 eV on average."}, "notes": ["HSE06's band edges were sought on its k-mesh, at points where the ground state's bands lie at or near their edges, and where its own levels pointed to a narrower gap. So a place that symmetry doesn't fix is usually taken from those bands, and is only rough.", "Coordinates of k are in the reciprocal axes of the conventional cell."], "structure": {"cell": {"a": 4.705}, "sites": [["Ru", "4a", 0.1205, 0.1205, 0.1205], ["Si", "4a", 0.4123, 0.4123, 0.4123]], "relaxed_in": "r²SCAN", "starting_structure": "a calculated one from the Materials Project"}, "values": {"band_gap_eV": 0.74, "gap_type": "indirect", "valence_top_at": "near k = (0.25, 0, 0)", "conduction_bottom_at": "near k = (0.39, 0.04, 0.05)", "least_direct_gap_eV": 0.83, "least_direct_gap_at": "near k = (0.35, 0, 0.01)", "band_gap_with_spin_orbit_eV": 0.66}, "measured": ["The measured band gap is 0.26 eV, at an unstated temperature, from transport properties, taken here to be of the form with space group P2_13 (Hohl et al., Journal of Alloys and Compounds, 1998).", "A measured gap includes the effects of vibrations and of spin–orbit coupling, which usually narrow it, and an optical one is lower again by the exciton's binding. Where the gap is indirect, a value that isn't said to be direct or indirect may be the lowest direct gap.", "Measured: band gap 0.31 eV (activated resistivity)."], "ground_state": {"method": "r²SCAN", "program": "dft", "energy_above_hull_meV_per_atom": 0, "band_gap_eV": 0.3, "magnetic_order": "none"}, "notes_on_the_results": {"notes": ["At their nearest, the two edges' k-points lie 0.21 Å⁻¹ apart.", "The gap with spin–orbit coupling is HSE06's, less the 0.08 eV that the coupling takes from the gap in r²SCAN on this structure."]}, "run_times": {"this_property": ["HSE06 single point with band energies, 3 runs (8 atoms, 128 k-points): from 18 s (bands at 3 k-points) to 85 s (bands at 10 k-points) on 16 vCPUs (AMD EPYC), summing to 2.4 min.", "r²SCAN+SOC single point with band energies (8 atoms, 128 k-points, with a search for the band edges): 31 s on 16 vCPUs (AMD EPYC).", "Together these used 46 vCPU-minutes.", "Of these, the runs added for a study of the band edges with spin–orbit coupling used 8.3 vCPU-minutes."]}}